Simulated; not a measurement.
{"formula": "ScHfN", "space_group": "P3m1", "property": "plasma frequency and Fermi velocity", "method": {"name": "r²SCAN", "program": "The DFT code and BoltzTraP2 26.3.1", "known_error": "In our tests on 28 metals, its plasma frequencies missed the measured ones by 13% in the median and were mostly too high, most of all in the magnets Fe and FeSn, at 1.7 and 2.6 times the measured."}, "notes": ["BoltzTraP2 interpolated the bands from 506 irreducible k-points. The sums over the Fermi surface are at 300 K, without spin–orbit coupling. The plasma frequency is Drude's, unscreened. All electrons are taken to have one mean free path λ, which isn't calculated. Correlations that make electrons heavier are left out.", "These are the figures of the magnetic order that is given, and can change much with that order.", "The remaining notes are on the crystal's structure and ground state.", "r²SCAN can give a metal moments that are too large, or that the real one lacks, and can choose the wrong order."], "caution": "The crystal's structure or ground state is in some doubt; see the notes after the results.", "structure": {"cell": {"a": 3.215, "c": 5.27}, "sites": [["Sc", "1a", 0, 0, 0], ["Hf", "1b", "1/3", "2/3", 0.471], ["N", "1c", "2/3", "1/3", 0.235]], "relaxed_in": "r²SCAN", "starting_structure": "a calculated one from the Alexandria database"}, "values": {"plasma_frequency_eV": 3.26, "rms_fermi_velocity_1e5_m_per_s": 3.77, "resistivity_times_mean_free_path_1e-16_ohm_m2": 18.5, "lowest_plasma_frequency_eV": 2.37, "highest_plasma_frequency_eV": 3.62, "resistivity_times_mean_free_path_along_best_axis_1e-16_ohm_m2": 15.2, "resistivity_times_mean_free_path_along_worst_axis_1e-16_ohm_m2": 33.0, "spin_polarisation_of_current_percent": 45}, "ground_state": {"method": "r²SCAN", "program": "dft", "energy_above_hull_meV_per_atom": 109, "magnetic_order": "ferromagnetic", "kind_of_order_is_decided_in_this_method": false}, "notes_on_the_results": {"notes": ["The plasma frequency is 3.62 eV in the ab plane and 2.37 along c, with a root mean square of 3.26.", "The resistivity times λ is 15.2 × 10⁻¹⁶ Ω m² in the ab plane and 33.0 along c, with a harmonic mean of 18.5.", "The mean plasma frequency is 2.78 eV for the majority spin and 1.71 eV for the minority spin, which add in squares. In these sums the two spins have 0.35 and 0.10 states per eV and atom, with root-mean-square velocities of 3.62 and 4.26 × 10⁵ m/s. With one relaxation time, the current's spin polarisation is 45%, in favour of the majority spin.", "The remaining notes are on the crystal's structure and ground state.", "The magnetic order is undecided, since a rougher run with opposed spins, which are slight within the atomic spheres, ended near or below parallel spins and wasn't followed up."]}, "run_times": {"this_property": ["r²SCAN single point with band energies, 3 runs (3 atoms, 5,616 k-points, spin-polarised): from 16 s (bands at 320 k-points) to 20 s (bands at 506 k-points) on 16 vCPUs (AMD EPYC), summing to 55 s.", "BoltzTraP2, band interpolation and Boltzmann transport, 2 runs (3 atoms): 5 s (5 bands, 184 irreducible k-points) and 7 s (6 bands, 506 irreducible k-points) on 4 vCPUs (Intel Xeon).", "Together these used 15 vCPU-minutes."]}}